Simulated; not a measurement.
{"formula": "TbN", "space_group": "Fm-3m", "property": "relaxed structure and ground state", "method": {"name": "RPBE", "program": "our DFT code", "in_general": "The crystal is relaxed with density functional theory in our DFT code, a plane-wave PAW code, using RPBE, a GGA functional, with spin. DFT starts from a learned potential's guess (PET-MAD or PET-OMat) where that lies near the starting structure, and from the starting structure too where the guess goes far. A few collinear magnetic orders are tried wherever a moment survives, and the relaxation keeps the starting symmetry unless such an order lowers it. All this is at 0 K, for perfectly ordered crystals, without zero-point energy, spin–orbit coupling, a Hubbard U or long-range dispersion forces.", "caveats": ["Holding 4f in the core can leave false steps in formation energy against La and Lu, which keep it in the valence. We haven't measured them in RPBE. A frozen 4f shell overstates the lanthanides' contraction. In our r²SCAN tests against measured cells, insulators' volumes were typically 2% too large with Pr or Nd and 1 to 2% too small with Dy to Tm, against 0.5% too large with Y, La or Lu.", "Our PAW files hold the 4f electrons of Tb in the core, as those of a trivalent ion, so its 4f moments and levels are left out unless a method treats that shell by name."]}, "notes": ["Tb is calculated as trivalent, with its 4f electrons held in the core, so their moment and levels are left out. Its PAW file is pslibrary's, regenerated by Quantum ESPRESSO 7.5's atomic code with an added f projector that was set by agreement with VASP.", "Holding 4f in the core can leave false steps in formation energy against La and Lu, which keep it in the valence. We haven't measured them in RPBE. A frozen 4f shell overstates the lanthanides' contraction. In our r²SCAN tests against measured cells, insulators' volumes were typically 2% too large with Pr or Nd and 1 to 2% too small with Dy to Tm, against 0.5% too large with Y, La or Lu."], "structure": {"cell": {"a": 4.983}, "sites": [["Tb", "4a", 0, 0, 0], ["N", "4b", 0.5, 0.5, 0.5]], "relaxed_in": "RPBE", "starting_structure": "a measured one from the Crystallography Open Database", "before_relaxation": {"space_group": "Fm-3m", "cell": {"a": 4.933}, "sites": [["Tb", "4a", 0, 0, 0], ["N", "4b", 0.5, 0.5, 0.5]]}}, "values": {"volume_Å3_per_atom": 15.47, "density_g_per_cm3": 9.28, "formation_energy_eV_per_atom": -1.466, "band_gap_eV": 0.09, "least_direct_gap_eV": 0.42, "magnetic_order_without_4f_moments": "none"}, "measured": ["Measured at an unlisted temperature: a = 4.933 Å (Wyckoff, Crystal Structures, volume 1, 1963; COD 9008735). The relaxed volume is 3.1% larger."], "notes_on_the_results": {"notes": ["Relaxed TbN: space group Fm-3m, 2 atoms in the primitive cell, 15.47 Å³ per atom, 9.28 g/cm³", "Neighbours: Tb has 6 N at 2.49 Å and 12 Tb at 3.52 Å [TbN₆ octahedron]. N has 6 Tb at 2.49 Å.", "Formation energy: −1.466 eV per atom, from hcp Tb (space group P6_3/mmc) and N₂ molecules.", "Magnetism: no moments. No lower state came from starting with parallel spins. Tb's 4f moment is left out, since its 4f electrons are held in the core.", "Band gap (RPBE): 0.09 eV, indirect, from Γ to X. The least direct gap is 0.42 eV, at X."]}, "run_times": {"this_calculation": ["Our DFT code, RPBE single point, 5 runs (2 atoms): from 2 s (7×7×7 k-mesh, spin-polarised) to 4 s (12×12×12 k-mesh, spin-polarised, light settings) on 4 vCPUs, summing to 14 s.", "Our DFT code, RPBE relaxation, 2 runs (2 atoms): 9 s (19×19×19 k-mesh, 2 steps) and 14 s (15×15×15 k-mesh, 7 steps) on 4 vCPUs (Intel Xeon).", "Our DFT code, RPBE single point with band energies, 2 runs (2 atoms, 9×9×9 k-mesh): 2 s (bands at 133 k-points) and 3 s (bands at 13 k-points) on 4 vCPUs.", "Together these used 2.8 vCPU-minutes."]}}